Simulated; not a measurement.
{"formula": "Y2Fe3Al9", "space_group": "Cmcm", "property": "electric field gradients and quadrupole couplings", "method": {"name": "r²SCAN", "program": "dft", "known_error": "In our tests on 74 crystals, none a known magnet or with a U, 83 quadrupole couplings lay typically 10% from the measured ones, but small ones can be far off, and in four salts with nearly degenerate d orbitals Fe's Mössbauer splittings were mostly 1.6 to 3 times too large."}, "notes": ["The gradients are for atoms at rest. Vzz is the tensor's principal value of largest size. A coupling is the size of eQVzz/h, for the isotope's tabulated quadrupole moment Q (Stone, IAEA, INDC(NDS)-0833, 2021). A site's number counts its element's sites in the structure's order.", "The gradients are those of the magnetic state, whose order, uneven filling of the orbitals or slight distortion can give a site a gradient or an asymmetry that the structure's symmetry forbids. Where it makes a site's atoms differ, the largest is given. An NQR line leaves out the hyperfine field of that order, which would split it.", "The remaining notes are on the crystal's structure and ground state.", "r²SCAN puts the magnetic metals Cr, Fe and Co too low in energy beside many of their compounds, so one that has been made can seem unstable, most of all where that element is among its competing phases.", "r²SCAN can give a metal moments that are too large, or that the real one lacks, and can choose the wrong order."], "caution": "Some of these results are doubtful; see the notes after them.", "values": {"sites": {"Y": {"Vzz_1e21_V_per_m2": 2.46, "asymmetry": 0.53}, "Fe1": {"Vzz_1e21_V_per_m2": 3.97, "asymmetry": 0.2}, "Fe2": {"Vzz_1e21_V_per_m2": -3.05, "asymmetry": 0.43}, "Al1": {"Vzz_1e21_V_per_m2": 0.86, "asymmetry": 0.93, "Vzz_axis": "along a", "isotope": "27Al", "quadrupole_coupling_size_MHz": 3.04, "highest_NQR_line_MHz": 0.814}, "Al2": {"Vzz_1e21_V_per_m2": 3.68, "asymmetry": 0.03, "Vzz_axis": "at 86° to its shortest bond (to Fe)", "isotope": "27Al", "quadrupole_coupling_size_MHz": 13.0, "highest_NQR_line_MHz": 3.91}, "Al3": {"Vzz_1e21_V_per_m2": -1.75, "asymmetry": 0.58, "Vzz_axis": "along c", "isotope": "27Al", "quadrupole_coupling_size_MHz": 6.21, "highest_NQR_line_MHz": 1.76}, "Al4": {"Vzz_1e21_V_per_m2": 1.66, "asymmetry": 0.37, "Vzz_axis": "along c", "isotope": "27Al", "quadrupole_coupling_size_MHz": 5.89, "highest_NQR_line_MHz": 1.72}}}, "structure": {"cell": {"a": 12.612, "b": 7.624, "c": 9.447}, "sites": [["Y", "8g", 0.1566, 0.1593, 0.25], ["Fe", "4a", 0, 0, 0], ["Fe", "8e", 0.3252, 0, 0], ["Al", "4c", 0, 0.8621, 0.25], ["Al", "8f", 0, 0.3363, 0.0425], ["Al", "8g", 0.1091, 0.5494, 0.25], ["Al", "16h", 0.1682, 0.1757, 0.5742]], "relaxed_in": "r²SCAN", "starting_structure": "a guess, made by putting other elements into another crystal's structure, and relaxing or resizing it with learned potentials"}, "ground_state": {"method": "r²SCAN", "program": "dft", "energy_above_hull_meV_per_atom": 59, "magnetic_order": "antiferromagnetic"}, "notes_on_the_results": {"notes": ["By Löwdin's projections, Al2's p orbital along the axis of Vzz holds 0.62 electrons, and the two across it 0.83 each on average; Al3's p orbital along the axis of Vzz holds 0.80 electrons, and the two across it 0.71 each on average; Al4's p orbital along the axis of Vzz holds 0.73 electrons, and the two across it 0.80 each on average. These counts move charge from anions to cations, so they compare only between sites with like neighbours, and to about 0.03 electron. In our tests such counts followed large changes of a gradient, but not always those of about 10%.", "At Y, Fe1 and Fe2, a coarser mesh of k-points may change the gradient by up to a quarter, or by 0.04 × 10²¹ V/m² where it is small.", "Where the asymmetry is near 1, Vzz's sign and axis say little."]}, "run_times": {"this_property": ["r²SCAN single point with electric field gradients, 2 runs (56 atoms, spin-polarised): 2.1 min (72 k-points) and 2.9 min (120 k-points) on 16 vCPUs (AMD EPYC).", "r²SCAN single point (56 atoms, 96 k-points, spin-polarised): 3.2 min on 16 vCPUs (AMD EPYC).", "Together these used 2.2 vCPU-hours."]}}